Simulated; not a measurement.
{"formula": "Hf3Zn2Al", "space_group": "P4/mmm", "property": "Bader charges", "method": {"name": "r²SCAN, with Bader's analysis of the density", "program": "our DFT code", "known_error": "In our tests on over 100 crystals, our DFT code's and VASP's mean charges of an element differed by 0.01 e in the median, and by about 0.3 e at most, in perchlorates, where our DFT code's match a calculation with all the electrons."}, "notes": ["Sites are numbered by element in the order of the structure's list, and are given only where an element's atoms differ by 0.05 e or more.", "A Bader charge is not an oxidation state: in a salt it's usually smaller, and in an alloy it also counts how the atoms share the space.", "Our own script averages the atoms' charges, and gives any maximum of the density on a bond between two like atoms of a non-metal or metalloid to those atoms.", "Electrons between the atoms, as in an electride, count as an atom's unless the density has a maximum there.", "The values leave out spin–orbit coupling."], "values": {"mean_charges_e": {"Hf": 0.88, "Zn": -0.98, "Al": -0.67}, "charges_of_unlike_sites_e": {"Hf1": 1.02, "Hf2": 0.81}, "mean_basin_volumes_Å3": {"Hf": 17.1, "Zn": 18.6, "Al": 19.4}}, "structure": {"cell": {"a": 3.067, "c": 11.463}, "sites": [["Hf", "1a", 0, 0, 0], ["Hf", "2g", 0, 0, 0.3273], ["Zn", "2h", 0.5, 0.5, 0.1623], ["Al", "1d", 0.5, 0.5, 0.5]], "relaxed_in": "r²SCAN", "starting_structure": "a calculated one from the Alexandria database"}, "ground_state": {"method": "r²SCAN", "program": "our DFT code", "energy_above_hull_meV_per_atom": 70, "magnetic_order": "none"}, "run_times": {"this_property": ["Our DFT code, r²SCAN single point with Bader charges (6 atoms, 768 k-points): 19 s on 4 vCPUs (AMD EPYC)."]}}